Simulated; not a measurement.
{"formula": "C16H19CrS2", "space_group": "P-1", "property": "electric field gradients and quadrupole couplings", "method": {"name": "r²SCAN+rVV10", "program": "dft", "known_error": "In our tests on 74 crystals, none a known magnet or with a U, 83 quadrupole couplings lay typically 10% from the measured ones, but small ones can be far off, and in four salts with nearly degenerate d orbitals Fe's Mössbauer splittings were mostly 1.6 to 3 times too large."}, "notes": ["The gradients are for atoms at rest. Vzz is the tensor's principal value of largest size. A coupling is the size of eQVzz/h, for the isotope's tabulated quadrupole moment Q (Stone, IAEA, INDC(NDS)-0833, 2021). A site's number counts its element's sites in the structure's order.", "The gradients are those of the magnetic state, whose order, uneven filling of the orbitals or slight distortion can give a site a gradient or an asymmetry that the structure's symmetry forbids. Where it makes a site's atoms differ, the largest is given. An NQR line leaves out the hyperfine field of that order, which would split it.", "Our tests had no ²H. Where water or a CH₃, NH₃ or NH₄ group turns, a measured coupling is an average, and can be far smaller.", "The remaining notes are on the crystal's structure and ground state.", "Without a U, the gap in r²SCAN+rVV10 of a compound with moments on an open d shell can be several times too narrow.", "r²SCAN+rVV10 can choose the wrong magnetic order, or give one to a crystal that really has none."], "values": {"sites": {"Cr": {"Vzz_1e21_V_per_m2": 2.39, "asymmetry": 0.67, "isotope": "53Cr", "quadrupole_coupling_size_MHz": 8.66, "highest_NQR_line_MHz": 4.64}, "C1": {"Vzz_1e21_V_per_m2": 1.92, "asymmetry": 0.06}, "C2": {"Vzz_1e21_V_per_m2": 2.48, "asymmetry": 0.12}, "C3": {"Vzz_1e21_V_per_m2": 2.08, "asymmetry": 0.09}, "C4": {"Vzz_1e21_V_per_m2": 0.85, "asymmetry": 0.25}, "C5": {"Vzz_1e21_V_per_m2": -2.26, "asymmetry": 0.67}, "C6": {"Vzz_1e21_V_per_m2": 2.38, "asymmetry": 0.23}, "C7": {"Vzz_1e21_V_per_m2": 0.81, "asymmetry": 0.4}, "C8": {"Vzz_1e21_V_per_m2": 2.46, "asymmetry": 0.09}, "C9": {"Vzz_1e21_V_per_m2": 2.2, "asymmetry": 0.04}, "C10": {"Vzz_1e21_V_per_m2": -2.2, "asymmetry": 0.09}, "C11": {"Vzz_1e21_V_per_m2": 0.81, "asymmetry": 0.23}, "C12": {"Vzz_1e21_V_per_m2": 2.86, "asymmetry": 0.16}, "C13": {"Vzz_1e21_V_per_m2": 0.97, "asymmetry": 0.39}, "C14": {"Vzz_1e21_V_per_m2": 2.7, "asymmetry": 0.2}, "C15": {"Vzz_1e21_V_per_m2": 2.49, "asymmetry": 0.18}, "C16": {"Vzz_1e21_V_per_m2": 0.81, "asymmetry": 0.67}, "H1": {"Vzz_1e21_V_per_m2": 2.88, "asymmetry": 0.07, "isotope": "2H", "quadrupole_coupling_size_MHz": 0.199, "highest_NQR_line_MHz": 0.153}, "H2": {"Vzz_1e21_V_per_m2": 2.8, "asymmetry": 0.03, "isotope": "2H", "quadrupole_coupling_size_MHz": 0.193, "highest_NQR_line_MHz": 0.146}, "H3": {"Vzz_1e21_V_per_m2": 2.75, "asymmetry": 0.03, "isotope": "2H", "quadrupole_coupling_size_MHz": 0.19, "highest_NQR_line_MHz": 0.144}, "H4": {"Vzz_1e21_V_per_m2": 2.77, "asymmetry": 0.03, "isotope": "2H", "quadrupole_coupling_size_MHz": 0.192, "highest_NQR_line_MHz": 0.145}, "H5": {"Vzz_1e21_V_per_m2": 2.73, "asymmetry": 0.03, "isotope": "2H", "quadrupole_coupling_size_MHz": 0.189, "highest_NQR_line_MHz": 0.143}, "H6": {"Vzz_1e21_V_per_m2": 2.8, "asymmetry": 0.03, "isotope": "2H", "quadrupole_coupling_size_MHz": 0.194, "highest_NQR_line_MHz": 0.147}, "H7": {"Vzz_1e21_V_per_m2": 2.82, "asymmetry": 0.03, "isotope": "2H", "quadrupole_coupling_size_MHz": 0.195, "highest_NQR_line_MHz": 0.148}, "H8": {"Vzz_1e21_V_per_m2": 2.81, "asymmetry": 0.04, "isotope": "2H", "quadrupole_coupling_size_MHz": 0.194, "highest_NQR_line_MHz": 0.147}, "H9": {"Vzz_1e21_V_per_m2": 2.75, "asymmetry": 0.03, "isotope": "2H", "quadrupole_coupling_size_MHz": 0.19, "highest_NQR_line_MHz": 0.144}, "H10": {"Vzz_1e21_V_per_m2": 2.79, "asymmetry": 0.03, "isotope": "2H", "quadrupole_coupling_size_MHz": 0.193, "highest_NQR_line_MHz": 0.146}, "H11": {"Vzz_1e21_V_per_m2": 2.89, "asymmetry": 0.07, "isotope": "2H", "quadrupole_coupling_size_MHz": 0.2, "highest_NQR_line_MHz": 0.154}, "H12": {"Vzz_1e21_V_per_m2": 2.73, "asymmetry": 0.03, "isotope": "2H", "quadrupole_coupling_size_MHz": 0.188, "highest_NQR_line_MHz": 0.143}, "H13": {"Vzz_1e21_V_per_m2": 2.82, "asymmetry": 0.04, "isotope": "2H", "quadrupole_coupling_size_MHz": 0.195, "highest_NQR_line_MHz": 0.148}, "H14": {"Vzz_1e21_V_per_m2": 2.76, "asymmetry": 0.04, "isotope": "2H", "quadrupole_coupling_size_MHz": 0.191, "highest_NQR_line_MHz": 0.145}, "H15": {"Vzz_1e21_V_per_m2": 2.8, "asymmetry": 0.03, "isotope": "2H", "quadrupole_coupling_size_MHz": 0.194, "highest_NQR_line_MHz": 0.146}, "H16": {"Vzz_1e21_V_per_m2": 2.91, "asymmetry": 0.07, "isotope": "2H", "quadrupole_coupling_size_MHz": 0.201, "highest_NQR_line_MHz": 0.154}, "H17": {"Vzz_1e21_V_per_m2": 2.77, "asymmetry": 0.03, "isotope": "2H", "quadrupole_coupling_size_MHz": 0.192, "highest_NQR_line_MHz": 0.145}, "H18": {"Vzz_1e21_V_per_m2": 2.78, "asymmetry": 0.03, "isotope": "2H", "quadrupole_coupling_size_MHz": 0.192, "highest_NQR_line_MHz": 0.146}, "H19": {"Vzz_1e21_V_per_m2": 2.82, "asymmetry": 0.06, "isotope": "2H", "quadrupole_coupling_size_MHz": 0.195, "highest_NQR_line_MHz": 0.149}, "S1": {"Vzz_1e21_V_per_m2": 18.2, "asymmetry": 0.34, "Vzz_axis": "towards a neighbouring C", "isotope": "33S", "quadrupole_coupling_size_MHz": 30.5, "highest_NQR_line_MHz": 15.5}, "S2": {"Vzz_1e21_V_per_m2": 16.3, "asymmetry": 0.27, "Vzz_axis": "towards a neighbouring C", "isotope": "33S", "quadrupole_coupling_size_MHz": 27.3, "highest_NQR_line_MHz": 13.8}}}, "structure": {"cell": {"a": 7.923, "b": 10.239, "c": 10.584, "alpha": 62.75, "beta": 70.75, "gamma": 81.31}, "sites": [["Cr", "2i", 0.0608, 0.0854, 0.0643], ["C", "2i", 0.0105, 0.7928, 0.798], ["C", "2i", 0.0678, 0.7058, 0.9273], ["C", "2i", 0.0852, 0.3326, 0.9459], ["C", "2i", 0.0835, 0.4342, 0.7911], ["C", "2i", 0.0866, 0.2168, 0.6481], ["C", "2i", 0.106, 0.3369, 0.5086], ["C", "2i", 0.1248, 0.8604, 0.6402], ["C", "2i", 0.1804, 0.1977, 0.1542], ["C", "2i", 0.2391, 0.2716, 0.9961], ["C", "2i", 0.2403, 0.1606, 0.6946], ["C", "2i", 0.2527, 0.6566, 0.9338], ["C", "2i", 0.2722, 0.3999, 0.4185], ["C", "2i", 0.2959, 0.1279, 0.254], ["C", "2i", 0.4081, 0.2215, 0.6015], ["C", "2i", 0.4243, 0.3418, 0.464], ["C", "2i", 0.4281, 0.2925, 0.9], ["H", "2i", -0.0124, 0.3824, 0.4735], ["H", "2i", 0.0284, 0.5895, 0.2336], ["H", "2i", 0.0679, 0.5474, 0.7782], ["H", "2i", 0.0853, 0.9742, 0.583], ["H", "2i", 0.1118, 0.8022, 0.579], ["H", "2i", 0.206, 0.4275, 0.7083], ["H", "2i", 0.2404, 0.0234, 0.3452], ["H", "2i", 0.2658, 0.8603, 0.6319], ["H", "2i", 0.2628, 0.5376, 0.9706], ["H", "2i", 0.2855, 0.68, 0.0138], ["H", "2i", 0.2825, 0.4951, 0.3126], ["H", "2i", 0.3062, 0.1996, 0.3026], ["H", "2i", 0.3527, 0.7098, 0.8263], ["H", "2i", 0.4306, 0.1076, 0.1943], ["H", "2i", 0.4395, 0.308, 0.7886], ["H", "2i", 0.4453, 0.61, 0.6064], ["H", "2i", 0.4844, 0.3904, 0.8881], ["H", "2i", 0.5121, 0.1994, 0.9467], ["H", "2i", 0.4746, 0.8242, 0.3614], ["S", "2i", 0.1268, 0.8537, 0.2372], ["S", "2i", 0.2222, 0.0131, 0.8733]], "relaxed_in": "r²SCAN+rVV10", "starting_structure": "a measured one from the Crystallography Open Database"}, "ground_state": {"method": "r²SCAN+rVV10", "program": "dft", "energy_above_hull_meV_per_atom": 120, "magnetic_order": "antiferromagnetic"}, "notes_on_the_results": {"notes": ["By Löwdin's projections, S1's p orbital along the axis of Vzz holds 1.10 electrons, and the two across it 1.69 each on average; S2's p orbital along the axis of Vzz holds 1.11 electrons, and the two across it 1.64 each on average. These counts move charge from anions to cations, so they compare only between sites with like neighbours, and to about 0.03 electron. In our tests such counts followed large changes of a gradient, but not always those of about 10%."]}, "run_times": {"this_property": ["r²SCAN+rVV10 single point with electric field gradients (76 atoms, 60 k-points, spin-polarised): 3.3 min on 16 vCPUs (Intel Xeon).", "r²SCAN+rVV10 single point (76 atoms, 60 k-points, spin-polarised): 3.5 min on 16 vCPUs (Intel Xeon).", "Together these used 1.8 vCPU-hours."]}}